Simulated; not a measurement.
{"formula": "Sc2BrCl2", "space_group": "C2/m", "property": "orbital make-up of the electronic states", "method": {"name": "r²SCAN+rVV10, with Löwdin's projections of the states", "program": "our DFT code", "known_error": "In our tests on 61 crystals, our DFT code and VASP agreed within 0.05 eV on a centre and 1 point on a share nine times in ten, but another choice of orbitals often changes a share by 10 to 60% of itself, and typically moves a centre by 0.1 eV, or by 0.3 for an early metal's d and 0.7 for a metal's p."}, "notes": ["Our DFT code projects the states on free atoms' orbitals, made orthogonal by Löwdin's method, and our own script averages over energy, so counts and shares are approximate.", "A shell's centre is the mean energy of the middle 80% of its filled states, over all its element's atoms, and its marks are the means around their 10% and 90% points. Its count includes its share of the bonds, so a formally empty shell has one too.", "Energies are from the valence-band top, and states are counted down to −17 eV. A shell may have gaps between its marks, so its centre is a mean and needn't be a level. Weight in a distant band can pull a mark far out, and the centre too.", "The shares of the highest filled and the lowest empty state are means over any states that are degenerate with them. Those within 0.3 eV can differ, since a flatter band nearby can outweigh that state.", "The rest of the states lies in shells that aren't named, such as most elements' outer s, or in no orbital, as between the atoms. Most metals' empty p shells aren't projected on, so their neighbours' counts and shares take in part of that weight.", "The d shell of Sc is wide enough to take in part of the neighbours' states, so its weight in the filled states can be too high.", "These states are calculated without spin–orbit coupling, which would split Br 4p."], "caution": "The crystal's structure or ground state is in some doubt; see the notes after the results.", "structure": {"cell": {"a": 15.874, "b": 3.559, "c": 9.425, "beta": 109.2}, "sites": [["Sc", "4i", 0.0853, 0, 0.2562], ["Sc", "4i", 0.4164, 0, 0.039], ["Br", "4i", 0.0801, 0, 0.7367], ["Cl", "4i", 0.198, 0, 0.1211], ["Cl", "4i", 0.3537, 0, 0.5512]], "relaxed_in": "r²SCAN+rVV10", "starting_structure": "a calculated one from the Open Quantum Materials Database"}, "values": {"filled_shells": {"Sc 3d": {"electrons_per_atom": 1.7, "centre_eV": -2.2, "lower_mark_eV": -6.1, "upper_mark_eV": -0.2}, "Br 4p": {"electrons_per_atom": 5.3, "centre_eV": -4.99, "lower_mark_eV": -6.2, "upper_mark_eV": -4.0}, "Cl 3p": {"electrons_per_atom": 5.5, "centre_eV": -5.35, "lower_mark_eV": -6.6, "upper_mark_eV": -4.1}}, "shares_within_0.3_eV_of_the_valence_band_top_percent": {"Sc 3d": 86, "Cl 3p": 4, "Br 4p": 2, "the rest": 9}, "shares_within_0.3_eV_of_the_conduction_band_bottom_percent": {"Sc 3d": 88, "Cl 3p": 5, "Br 4p": 2, "the rest": 6}, "shares_of_the_highest_filled_state_percent": {"Sc 3d": 85, "Cl 3p": 8, "Br 4p": 2, "the rest": 5}, "shares_of_the_lowest_empty_state_percent": {"Sc 3d": 84, "Cl 3p": 6, "Br 4p": 3, "the rest": 7}}, "ground_state": {"method": "r²SCAN+rVV10", "program": "our DFT code", "energy_above_hull_meV_per_atom": 14, "magnetic_order": "none"}, "notes_on_the_results": {"notes": ["The remaining notes are on the crystal's structure and ground state.", "The crystal lies 14 meV per atom above another structure of this formula, one from OQMD in space group C2/m too but with its atoms arranged differently.", "At its size, the gap in r²SCAN+rVV10 is typically 20 to 40% too narrow, by our tests, and can be under half the real one."]}, "run_times": {"this_property": ["Our DFT code, r²SCAN+rVV10 single point with density of states (10 atoms, 324 k-points, 1,792-point k-mesh for the density of states): 67 s on 16 vCPUs (Intel Xeon)."]}}